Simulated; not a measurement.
{"formula": "La3CrWO6S3", "space_group": "P6_3/m", "property": "surface energy and band edges", "of": {"face": "(1 0 -1 0)", "termination": "half a plane of Cr, with S at 0.36 Å beneath it as cut"}, "method": {"name": "r²SCAN on a slab, with HSE06 for the band edges that are marked so", "program": "dft", "known_error": "Magnets with a gap are untested, and on ten faces of other crystals ionisation energies were on average 0.8 eV too low in r²SCAN and 0.4 eV off in HSE06, and up to 1.7 and 1.1 too low."}, "notes": ["The slab was started in the crystal's magnetic order, and no other was tried at the face.", "The band edges are the crystal's own, and leave out the face's states in the gap.", "The moments are sizes, for each element's outermost atoms, however deep those lie. Each is within a sphere whose radius is about 0.4 of its atom's shortest bond, so a change in that bond at the face changes the value by that alone.", "The cut leaves half of one plane on each side, and a face that ends in a whole plane can have very different values.", "The slab's atoms weren't shaken in DFT, so any distortion that orders the orbitals at the face may have been missed. In our tests with a U on six faces whose ions have a choice of orbitals, shaking lowered two surface energies, by 12 and 23%.", "The slab is bare and stoichiometric. A learned potential (PET-OMat) chose its cut and starting positions, from which r²SCAN relaxed it, with its middle held. A reconstruction may have been missed.", "The values leave out spin–orbit coupling.", "The remaining notes are on the crystal's structure and ground state.", "r²SCAN can choose the wrong magnetic order, or give one to a crystal that really has none."], "caution": "Some of these results are doubtful; see the notes after them.", "structure": {"cell": {"a": 9.455, "c": 5.553}, "sites": [["La", "6h", 0.4081, 0.0889, 0.25], ["Cr", "2b", 0, 0, 0], ["W", "2c", "1/3", "2/3", 0.25], ["O", "12i", 0.1631, 0.5284, 0.0265], ["S", "6h", 0.0442, 0.8199, 0.25]], "relaxed_in": "r²SCAN", "starting_structure": "a calculated one from the Materials Project", "slab": {"atoms": 84, "thickness_A": 24.6, "surface_cell": {"a": 5.55, "b": 9.45, "gamma": 90.0}}}, "values": {"surface_energy_J_per_m2": 1.22, "ionisation_energy_eV": 5.24, "electron_affinity_eV": 3.3, "ionisation_energy_hse06_eV": 5.45, "electron_affinity_hse06_eV": 2.81, "gap_at_face_eV": 1.1, "filled_surface_states_above_valence_top_eV": 0.45, "empty_surface_states_below_conduction_bottom_eV": 0.4, "tensile_surface_stress_averaged_over_directions_N_per_m": 1.8, "outer_atoms_move_out_from_slab_middle_A": {"Cr": -0.23}, "moment_within_spheres_of_topmost_atoms_μB": {"Cr": 2.52}, "their_moment_within_spheres_in_the_crystal_μB": {"Cr": 2.54}}, "ground_state": {"method": "r²SCAN", "program": "dft", "energy_above_hull_meV_per_atom": 0, "magnetic_order": "antiferromagnetic"}, "notes_on_the_results": {"notes": ["The cut breaks 11.4 Cr–S (2.39 Å), 7.6 La–O (2.53 Å) and 7.6 La–S (3.01 to 3.09 Å) bonds per nm², besides 3.8 Cr–Cr (2.78 Å) contacts, for the two new faces together.", "Another cut of this face, which the learned potential puts about as low or lower, wasn't calculated to the end or failed a check.", "The remaining notes are on the crystal's structure and ground state.", "Without a U, the gap in r²SCAN of a compound with moments on an open d shell can be several times too narrow."]}, "run_times": {"this_property": ["The learned potential PET-OMat, first guess at the structure, which DFT may not use (28 atoms): 15 s on 4 vCPUs (AMD EPYC).", "The learned potential PET-OMat, screening and relaxations of candidate slabs, 3 runs: from 82 s (at most 96 atoms, 1 face) to 8.5 min (at most 200 atoms, 9 faces) on 16 vCPUs (AMD EPYC), summing to 13 min.", "r²SCAN relaxation in a fixed cell, 4 runs (spin-polarised, cell with vacuum): from 94 s (56 atoms, 6 k-points, 8 steps) to 3.3 min (140 atoms, 3 k-points, 6 steps) on 16 vCPUs (AMD EPYC), summing to 8.7 min.", "r²SCAN single point, 10 runs (spin-polarised): from 11 s (28 atoms, 36 k-points) to 4.6 min (140 atoms, 8 k-points, cell with vacuum) on 16 vCPUs (AMD EPYC), summing to 20 min.", "r²SCAN single point (84 atoms, 60 k-points, spin-polarised, cell with vacuum): 12 min on 32 vCPUs (AMD EPYC).", "r²SCAN single point with band energies, 3 runs (spin-polarised): from 15 s (28 atoms, 36 k-points, bands at 1 k-point) to 13 min (140 atoms, 8 k-points, bands at 22 k-points, cell with vacuum) on 16 vCPUs (AMD EPYC), summing to 19 min.", "HSE06 single point with band energies (28 atoms, 36 k-points, bands at 3 k-points, spin-polarised): 2.3 min on 16 vCPUs (AMD EPYC).", "HSE06 single point, 2 runs (spin-polarised, cell with vacuum): 5.0 min (56 atoms, 6 k-points) and 7.1 min (84 atoms, 3 k-points) on 16 vCPUs (AMD EPYC).", "Together these used 26 vCPU-hours.", "These runs were for 3 cuts of its faces together."]}}